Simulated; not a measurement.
{"formula": "Ba4Zr3O10", "space_group": "I4/mmm", "property": "point defect", "of": {"defect": "O vacancy", "site": ["O", "4e", 0, 0, 0.0695]}, "method": {"name": "DD-RSH-CAM supercell at one k-point, with the atoms held where r²SCAN left them after a search in PBEsol, and corrected for its size", "program": "VASP 6.6.1, with our DFT code for the band gap and the permittivities, and pydefect 0.10.1 for the correction", "known_error": "Seven anion vacancies' levels were 0.2 eV from measured ones on average."}, "notes": ["VASP then ran DD-RSH-CAM on three of the defect's structures and on the perfect cell, with the atoms held. Those are the states that were stable in r²SCAN or might become so, and the hybrid hasn't tested any other charge. The valence-band top is the perfect cell's highest level, moved by r²SCAN's step from its k-point to the true top, and the gap of 5.9 eV is DD-RSH-CAM's by our DFT code. DD-RSH-CAM's share of exact exchange falls from 100% at short range to 23% at long range, which is the inverse of the crystal's electronic permittivity, and is half way between at 0.3 Å. Where a band edge is made of d levels whose shell isn't full, DD-RSH-CAM's gap can be far too wide: by 1 to 3 eV in the monoxides from MnO to NiO (Liu et al., 2020, J. Phys.: Condens. Matter 32, 015502). In our tests it is 0.7 eV too wide in TiO₂, whose shell is empty, and in LiCoO₂, whose cobalt has no moment, it is 6.5 eV where HSE06 gives 4.2.", "The remaining notes are on the crystal's structure and ground state.", "The gap in r²SCAN is typically 20 to 30% too narrow, by our tests."], "caution": "Some of these results are doubtful; see the notes after them.", "values": {"host_band_gap_eV": 5.9, "stable_charges": [2, 1, 0], "further_charges_may_be_stable": true, "transition_levels": [{"charges": "+2/+1", "above_valence_band_eV": 4.22, "below_conduction_band_eV": 1.68}, {"charges": "+1/0", "above_valence_band_eV": 5.01, "below_conduction_band_eV": 0.89}]}, "structure": {"cell": {"a": 4.204, "c": 30.258}, "sites": [["Ba", "4e", 0, 0, 0.2963], ["Ba", "4e", 0, 0, 0.4311], ["Zr", "2a", 0, 0, 0], ["Zr", "4e", 0, 0, 0.1399], ["O", "4c", 0, 0.5, 0], ["O", "4e", 0, 0, 0.0695], ["O", "4e", 0, 0, 0.2089], ["O", "8g", 0, 0.5, 0.139]], "relaxed_in": "r²SCAN", "starting_structure": "a calculated one from the Alexandria database"}, "ground_state": {"method": "r²SCAN", "program": "our DFT code", "energy_above_hull_meV_per_atom": 0, "magnetic_order": "none"}, "notes_on_the_results": {"notes": ["Charges from +2 to 0 were calculated, in a supercell of 85 atoms whose images lie 9.4 Å apart. There, at one mean-value k-point, away from Γ, VASP relaxed eight defect structures with PBEsol, and then, with r²SCAN, the best at each charge that the defect held. A relaxation stops, often at its first step in the second functional, once it is predicted to gain under 4 meV more in the first or 8 meV in the second, and that gain is counted. One that runs out of steps may have up to 50 meV left. The size correction (after Kumagai and Oba) uses a static permittivity of 28 to 47 by axis. Of three sites it is on the one that is lowest at a charge of +2, by 0.14 and 0.20 eV in PBEsol. Its other charges were started only there, and on another site its levels may differ. Of the four sites that O has, only three were calculated.", "As the Fermi level rises through the gap, the defect's charge goes from +2 to +1, then 0. (+2/+1) lies 4.22 eV above the valence-band top and 1.68 eV below the conduction-band bottom. (+1/0) lies 5.01 eV above the valence-band top and 0.89 eV below the conduction-band bottom. No negative state was found to be stable in the gap.", "Counting from the valence-band top, the study from r²SCAN's energies, in HSE06's gap of 4.7 eV, has (+2/+1) at 3.53 eV; (+1/0) at 4.37 eV. That puts (+2/+1) 1.16 eV and (+1/0) 0.31 eV below HSE06's conduction-band bottom.", "At a charge of +2, its 2 nearest Zr (at first 2.10 to 2.13 Å away) move about 0.2 Å outwards. At a charge of +1, with one unpaired electron and 37% of the atoms' spin on two Zr, its 2 nearest Zr (at first 2.10 to 2.13 Å away) move about 0.1 Å outwards. At a charge of 0, its 2 nearest Zr (at first 2.10 to 2.13 Å away) move about 0.05 Å outwards.", "No run was made at a negative charge, since the search stops where PBEsol shows no level of the defect's own for more electrons, so such a state isn't ruled out."]}, "run_times": {"this_property": ["Our DFT code, r²SCAN DFPT permittivity and Born charges with their ground state (17 atoms, 49 k-points, further k-points of its own for the field's response): 11 s on 16 vCPUs (AMD EPYC).", "Our DFT code, RPA@r²SCAN dielectric matrix at one q-point with its ground state (17 atoms, 9 k-points, 1,116 empty bands, 150 eV screening cutoff): 40 s on 16 vCPUs (Intel Xeon).", "Our DFT code, DD-RSH-CAM single point (17 atoms, 25 k-points): 32 s on 16 vCPUs (Intel Xeon).", "Our DFT code, DD-RSH-CAM's screened stand-in single point with band energies (17 atoms, 25 k-points, bands at 3 k-points): 1.7 min on 16 vCPUs (Intel Xeon).", "Our DFT code, r²SCAN single point (17 atoms, 49 k-points): 16 s on 4 vCPUs (Intel Xeon Platinum 8124M).", "Our DFT code, HSE06 single point with band energies (17 atoms, 25 k-points, bands at 3 k-points): 31 s on 16 vCPUs (AMD EPYC).", "Our DFT code, r²SCAN single point with band energies (17 atoms, 81 k-points, bands at 4 k-points): 5 s on 16 vCPUs (AMD EPYC).", "Our DFT code, r²SCAN DFPT Γ-point phonons, permittivity and Born charges with their ground state (17 atoms, 49 k-points, further k-points of its own for the field's response): 30 s on 16 vCPUs (AMD EPYC).", "pydefect, finite-size charge corrections, 9 runs: 2 to 3 s each on 4 vCPUs, summing to 21 s.", "Its runs, timed or not, include those on the perfect crystal, and the semilocal search for the defect's structures."]}}